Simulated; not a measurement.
{"formula": "BiMg2VO6", "space_group": "Pnma", "property": "relaxed structure and ground state", "method": {"name": "r²SCAN", "program": "dft", "spin_orbit_shift_from": {"band gap": "r²SCAN+SOC", "formation energy": "r²SCAN+SOC"}, "in_general": "The crystal is relaxed with density functional theory in a plane-wave PAW code, using r²SCAN, a meta-GGA functional, with spin. DFT starts from a learned potential's guess (PET-MAD or PET-OMat) where that lies near the starting structure, and from the starting structure too where the guess goes far. A few collinear magnetic orders are tried wherever a moment survives, and the relaxation keeps the starting symmetry unless such an order lowers it. All this is at 0 K, for perfectly ordered crystals, without zero-point energy, spin–orbit coupling, a Hubbard U or long-range dispersion forces."}, "caution": "Some of these results are doubtful; see the notes after them.", "values": {"volume_Å3_per_atom": 13.2, "density_g_per_cm3": 5.09, "formation_energy_eV_per_atom": -2.481, "cohesive_energy_eV_per_atom": 5.22, "band_gap_eV": 3.73, "least_direct_gap_eV": 3.73, "formation_energy_with_spin_orbit_eV_per_atom": -2.439, "band_gap_with_spin_orbit_eV": 3.54, "magnetic_order": "none"}, "structure": {"cell": {"a": 12.247, "b": 5.451, "c": 7.909}, "sites": [["Bi", "4c", 0.0924, 0.25, 0.0121], ["Mg", "4c", 0.4062, 0.25, 0.1871], ["Mg", "4c", 0.4157, 0.25, 0.8014], ["V", "4c", 0.1985, 0.25, 0.4802], ["O", "4c", 0.2587, 0.25, 0.2888], ["O", "4c", 0.2938, 0.25, 0.6341], ["O", "8d", 0.0069, 0.5028, 0.8298], ["O", "8d", 0.1173, 0.5087, 0.4932]], "relaxed_in": "r²SCAN", "starting_structure": "a calculated one from the Materials Project", "before_relaxation": {"space_group": "Pnma", "cell": {"a": 12.492, "b": 5.525, "c": 8.015}, "sites": [["Bi", "4c", 0.0907, 0.25, 0.0127], ["Mg", "4c", 0.4052, 0.25, 0.1878], ["Mg", "4c", 0.4153, 0.25, 0.8012], ["V", "4c", 0.1984, 0.25, 0.4813], ["O", "4c", 0.2592, 0.25, 0.2892], ["O", "4c", 0.2935, 0.25, 0.6366], ["O", "8d", 0.0074, 0.5021, 0.8287], ["O", "8d", 0.1173, 0.5103, 0.4934]]}}, "notes_on_the_results": {"notes": ["Relaxed BiMg₂VO₆: space group Pnma, 40 atoms in the primitive cell, 13.20 Å³ per atom, 5.09 g/cm³", "Neighbours: Bi has 5 O (2 at 2.20, 2 at 2.25 and 1 at 2.99 Å) [2 more O at 3.21 Å]. Mg1 and Mg2 have 5 O at 1.98 to 2.05 Å [MgO₅ square pyramid]. V has 4 O (1 at 1.68, 1 at 1.69 and 2 at 1.73 Å) [VO₄ tetrahedron]. O1 has 1 V at 1.68 Å, 1 Mg at 1.98 Å and 1 Bi at 2.99 Å. O2 has 1 V at 1.69 Å and 1 Mg at 2.00 Å. O3 has 2 Mg at 2.05 Å and 2 Bi at 2.20 and 2.25 Å. O4 has 1 V at 1.73 Å and 2 Mg at 2.04 and 2.05 Å. The shortest Mg–Mg distance is 3.05 Å, Bi–Mg 3.29 Å, Mg–V 3.37 Å, Bi–Bi 3.55 Å and Bi–V 3.75 Å.", "Formation energy: −2.481 eV per atom, from rhombohedral Bi (space group R-3m), hcp Mg (space group P6_3/mmc), bcc V (space group Im-3m) and O₂ molecules.", "Magnetism: no moments survive from a start with parallel spins.", "Band gap (r²SCAN): 3.73 eV, direct, at a point near k = (0, 0, 0.44). The valence bands are as high at a point near k = (0.02, 0.09, 0.49), to within 0.01 eV. Here k is in the reciprocal axes of the conventional cell.", "Band gap in r²SCAN, with spin–orbit coupling: 3.54 eV, against 3.73 eV without it. The edges weren't searched for, so the gap with it may be narrower. With it the gap is direct, or nearly so.", "In r²SCAN the coupling raises the formation energy by 0.042 eV per atom, to −2.439."], "on_the_method": {"caveats": ["The edges weren't searched for, so the gap with spin–orbit coupling may be narrower. With it the gap is direct, or nearly so."]}}, "run_times": {"this_calculation": ["The learned potential PET-OMat, first guess at the structure, which DFT may not use (40 atoms): 9 s on 4 vCPUs (AMD EPYC).", "r²SCAN single point, 2 runs (40 atoms): 15 s (105 k-points) and 27 s (24 k-points, spin-polarised) on 16 vCPUs.", "r²SCAN single point (40 atoms, 12 k-points): 11 s on 4 vCPUs (AMD EPYC).", "r²SCAN relaxation (40 atoms, 24 k-points, 7 steps): 26 s on 16 vCPUs (Intel Xeon).", "r²SCAN single point with band energies, 4 runs (40 atoms, 24 k-points): from 7 s (bands at 6 k-points) to 29 s (bands at 60 k-points) on 16 vCPUs, summing to 59 s.", "r²SCAN+SOC single point with band energies (40 atoms, 12 k-points, bands at 13 k-points): 43 s on 16 vCPUs (AMD EPYC).", "Together these used 47 vCPU-minutes."]}}